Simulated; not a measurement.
{"formula": "HfRhAl2", "space_group": "Cmcm", "property": "electric field gradients and quadrupole couplings", "method": {"name": "r²SCAN", "program": "dft", "known_error": "In our tests on 74 crystals, 83 quadrupole couplings of various elements lay typically 10% from the measured ones, and within 25% four times in five, though small ones can be far off."}, "notes": ["The gradients are for atoms at rest. Vzz is the tensor's principal value of largest size. A coupling is the size of eQVzz/h, for the isotope's tabulated quadrupole moment Q (Stone, IAEA, INDC(NDS)-0833, 2021).", "Spin–orbit coupling is left out, which can move the gradients at and beside Hf. In our tests it moved some heavy elements' by next to nothing, and Bi's in Bi₂Se₃ by over half."], "caution": "Some of these results are doubtful; see the notes after them.", "values": {"sites": {"Hf": {"Vzz_1e21_V_per_m2": -20.5, "asymmetry": 0.62, "isotope": "177Hf", "quadrupole_coupling_size_MHz": 1670, "highest_NQR_line_MHz": 344}, "Rh": {"Vzz_1e21_V_per_m2": 5.0, "asymmetry": 0.36}, "Al": {"Vzz_1e21_V_per_m2": 1.67, "asymmetry": 0.12, "Vzz_axis": "towards a neighbouring Al", "isotope": "27Al", "quadrupole_coupling_size_MHz": 5.91, "highest_NQR_line_MHz": 1.77}}}, "structure": {"cell": {"a": 4.135, "b": 9.616, "c": 6.659}, "sites": [["Hf", "4c", 0, 0.0719, 0.25], ["Rh", "4c", 0, 0.7921, 0.25], ["Al", "8f", 0, 0.3614, 0.0503]], "relaxed_in": "r²SCAN", "starting_structure": "a guess, made by putting other elements into a known structure and scaling its cell"}, "ground_state": {"method": "r²SCAN", "program": "dft", "energy_above_hull_meV_per_atom": 54, "magnetic_order": "none"}, "notes_on_the_results": {"notes": ["Among the atoms of Al, Vzz lies along 2 different directions.", "By Löwdin's projections, Al's p orbital along the axis of Vzz holds 0.74 electrons, and the two across it 0.82 each on average. These counts move charge from anions to cations, so they compare only between sites with like neighbours, and to about 0.03 electron. In our tests an imbalance of under 0.2 electron followed the gradient poorly.", "At Hf and Rh, a coarser mesh of k-points may change the gradient by up to a quarter, or by 0.04 × 10²¹ V/m² where it is small."]}, "run_times": {"this_property": ["r²SCAN single point with electric field gradients, 2 runs (8 atoms): 13 s (1,350 k-points) and 21 s (3,240 k-points) on 16 vCPUs (AMD EPYC).", "r²SCAN single point (8 atoms, 800 k-points): 26 s on 4 vCPUs (AMD EPYC).", "Together these used 11 vCPU-minutes."]}}